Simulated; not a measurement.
{"formula": "IrPTe", "space_group": "P2_13", "property": "Seebeck coefficient against doping and temperature", "of": {"carriers": "holes"}, "method": {"name": "Boltzmann equation at a constant relaxation time, on HSE06's bands with spin–orbit coupling, as our own script fitted them to its levels and r²SCAN's", "program": "The DFT code and BoltzTraP2 26.3.1", "known_error": "In our only tests with gaps over 1 eV in r²SCAN, on three oxides and TiCoSb, whose gaps reach 2.2 eV, it fell short of all 14 measured coefficients, typically by a third."}, "notes": ["BoltzTraP2 interpolated the bands from 219 k-points that symmetry leaves distinct, and misses further points near the edges by about 2 meV.", "Each mass is that of one parabolic band with as many holes and the same conductivity or Seebeck coefficient.", "While one sign of carrier conducts, the coefficient depends on how the relaxation time changes with energy, and not on its length. The second set of values has scattering in proportion to the density of states, which in doped crystals missed measurements by more, nearly always falling short, and sometimes had the wrong sign.", "Doping only moves the Fermi level in the static crystal's bands, which is crude at 10²¹ per cm³. Phonon drag and polarons are left out, and whether the crystal can be so doped or so heated isn't calculated."], "caution": "Some of these results are doubtful; see the notes after them.", "structure": {"cell": {"a": 6.063}, "sites": [["Ir", "4a", 0.2702, 0.2702, 0.2702], ["P", "4a", 0.8686, 0.8686, 0.8686], ["Te", "4a", 0.6295, 0.6295, 0.6295]], "relaxed_in": "r²SCAN", "starting_structure": "a calculated one from the Alexandria database"}, "values": {"net_doping_per_cm3": [1e+18, 1e+19, 1e+20, 1e+21], "seebeck_coefficient_microvolt_per_K": {"300 K": [512, 316, 141, 48], "600 K": [618, 421, 232, 87], "900 K": [682, 484, 290, 122]}, "seebeck_coefficient_with_scattering_by_density_of_states_microvolt_per_K": {"300 K": [454, 260, 90, -2], "600 K": [544, 346, 157, 12], "900 K": [601, 403, 209, 41]}, "conductivity_over_relaxation_time_1e18_per_ohm_m_s": {"300 K": [0.082, 0.82, 7.7, 58], "600 K": [0.071, 0.7, 6.8, 50], "900 K": [0.057, 0.56, 5.5, 41]}, "undoped_seebeck_coefficient_microvolt_per_K": {"900 K": 304}, "undoped_seebeck_coefficient_with_scattering_by_density_of_states_microvolt_per_K": {"900 K": -190}, "undoped_conductivity_over_relaxation_time_1e18_per_ohm_m_s": {"900 K": 0.0011}, "undoped_carriers_of_each_sign_per_cm3": {"900 K": 1.2e+16}, "fermi_level_below_the_valence_band_top_eV": {"300 K": [-0.09, -0.03, 0.05, 0.23], "600 K": [-0.24, -0.12, 0.01, 0.21], "900 K": [-0.42, -0.25, -0.06, 0.17]}, "conductivity_mass_in_electron_masses": {"300 K": [0.34, 0.35, 0.36, 0.49], "600 K": [0.4, 0.4, 0.42, 0.57], "900 K": [0.5, 0.5, 0.52, 0.68]}, "seebeck_mass_in_electron_masses": {"300 K": [1.2, 1.2, 1.2, 1.6], "600 K": [1.3, 1.3, 1.4, 1.5], "900 K": [1.4, 1.4, 1.5, 1.5]}, "highest_power_factor_over_relaxation_time_1e10_W_per_m_K2_s": {"300 K": 17, "600 K": 46, "900 K": 67}, "doping_at_that_power_factor_per_cm3": {"300 K": 5e+20, "600 K": 4e+20, "900 K": 5e+20}, "seebeck_coefficient_at_that_power_factor_microvolt_per_K": {"300 K": 70, "600 K": 139, "900 K": 165}, "with_a_coefficient_of_at_least_100_microvolt_per_K": {"highest_power_factor_over_relaxation_time_1e10_W_per_m_K2_s": {"300 K": 16}, "doping_at_that_power_factor_per_cm3": {"300 K": 2e+20}, "seebeck_coefficient_at_that_power_factor_microvolt_per_K": {"300 K": 100}}, "gap_of_these_bands_eV": 1.45}, "ground_state": {"method": "r²SCAN", "program": "dft", "energy_above_hull_meV_per_atom": 7, "magnetic_order": "none"}, "notes_on_the_results": {"notes": ["The bands are r²SCAN's, corrected by a fit to HSE06's own levels at 34 k-points. Near the edges the fit misses a point that is left out of it by about 2 meV, on average.", "The bands have a gap of 1.45 eV, against a gap of 1.03 eV in r²SCAN with spin–orbit coupling.", "Within 0.3 eV of their top, the valence bands have maxima at a point near k = (0.37, 0.37, 0) (12 valleys, in one spin–orbit branch) and at a point near k = (0.37, 0.35, 0) (12 valleys, in one spin–orbit branch, 0.16 eV lower). Here k is in the reciprocal axes of the conventional cell. Valleys with a barrier of under 15 meV between them count as one. Where the coupling parts the spins, a valley that is named for a point may lie beside it.", "The undoped values hang on the gap, and the coefficient above all on the assumption that electrons and holes have the same relaxation time. At 900 K the two sets disagree even in its sign, so the bands alone don't settle it. At 900 K they hold only for a perfect crystal, since a real one's defects can outnumber so few carriers. At 300 and 600 K the gap is too wide for the sums to give them.", "The highest power factor is sought among the dopings of 10¹⁷ to 10²¹ per cm³ that give the coefficient the carriers' own sign, and leave the Fermi level within 0.5 eV of the gap. At 300 K its coefficient is under 100 μV/K in size, so the carriers' own conduction of heat would leave a poor thermoelectric.", "The remaining notes are on the crystal's structure and ground state.", "Learned potentials relaxed some other structures of this formula and put them higher, and DFT didn't calculate them, so one may still be lower.", "Without spin–orbit coupling, a narrow gap in r²SCAN of a compound of Sb, Te, Hg or Tl can be too wide as well as too narrow."]}, "run_times": {"this_property": ["r²SCAN+SOC single point with band energies, 6 runs (12 atoms, 54 k-points): from 14 s (bands at 12 k-points) to 64 s (bands at 97 k-points) on 16 vCPUs (Intel Xeon), summing to 3.7 min.", "r²SCAN+SOC single point with band energies (12 atoms, 54 k-points, bands at 4 k-points): 16 s on 4 vCPUs (AMD EPYC).", "Gaussian-process model of a hybrid's correction to the bands, 3 runs: 2 s each on 4 vCPUs (AMD EPYC), summing to 6 s.", "HSE06+SOC single point with band energies, 3 runs (12 atoms, 3×3×3 k-mesh, light settings): from 3.0 min (bands at 9 k-points) to 6.4 min (bands at 12 k-points) on 16 vCPUs (Intel Xeon), summing to 14 min.", "BoltzTraP2, band interpolation and Boltzmann transport (12 atoms, 18 bands, 219 irreducible k-points): 6 s on 4 vCPUs (AMD EPYC).", "BoltzTraP2, band interpolation and search for valleys (12 atoms, 18 bands, 219 irreducible k-points): 3 s on 4 vCPUs (AMD EPYC).", "Together these used 4.8 vCPU-hours."]}}